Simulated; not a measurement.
{"material": "amorphous SiO₂/largely crystalline HfO₂ with an oxide layer of 75% Al and 25% Ti", "family": "dipole layers between amorphous silica and largely crystalline hafnia", "design": {"dopant": "Al", "codopant": "Ti", "share": 25}, "added_cations_1e14_per_cm2": {"Al": 5.44, "Ti": 1.81}, "method": "Learned potentials made this structure. NEP89 quenched the two films, and PET-MAD relaxed them, and then, with every mass set to 25 u, melted the middle of the stack at 5000 K, held it at 3200 K for 4.5 ps, cooled it to 1400 K in 9 ps and then to 100 K, and relaxed it. r²SCAN at 500 eV (PAW, Γ point, dipole correction) then relaxed it for up to 12 steps, towards 0.12 eV/Å. Atoms tagged 0 stayed where the potentials put them, and those tagged 2 moved as one body. The undoped stacks' and crystalline oxides' values were calculated beforehand in the DFT code, with the same PAW files. A threshold shift is the vacuum step of a blank, which is the same stack with a layer of HfO₂, less this stack's.", "check_against_measurements": "This method missed its check: for six elements, differences between mean shifts were 0.32 V off, where 0.25 was allowed and predicting no change gives 0.44. That supports a large change's direction, and not its size. The other quantities are unchecked. Measured with Al alone, in other stacks: +40 mV for each 10¹⁴/cm² (Suarez-Segovia et al., IEEE Electron Device Letters), and +0.12 V for 0.56 nm of its oxide (Zheng et al., IEEE Transactions on Electron Devices, 2022). Measured with Ti alone, in other stacks: about +0.25 V for 1 nm of its oxide (Maeng et al., Applied Physics Letters 96, 082905, 2010).", "limits": "There is no silicon channel, gate metal or fixed charge, and the layer was put at the interface by hand. The potentials have no explicit long-range electrostatics. PET-MAD's energies favour large dipoles more than r²SCAN's do, so it probably exaggerates differences between layers. The slab's free faces can set its gap. The melt's height is fixed by an assumed volume for each oxide, which the added thickness mostly repeats.", "note": "This is one small glass. Its step scatters from glass to glass by 0.6 to 1.2 V, depending on the layer, so only the mean of many is a prediction. A state's shares are as the DFT code divides it among the atoms, and another division would give other shares.", "zero_of_the_shifts": "The blank only adds HfO₂ to HfO₂, which should shift nothing, yet its vacuum step lies 0.26 ± 0.05 V from that of the stack with no layer, for an unknown cause. So the zero of these shifts is unsure by about that much, and those from the blank were mostly more negative than the measured ones.", "threshold_shift_of_all_cells_V": {"mean": 0.167, "standard_error": 0.069, "cells": 128, "mean_from_the_stack_with_no_layer": 0.431}, "r2SCAN": {"vacuum_step_hafnia_less_silica_eV": -2.057, "slab_gap_eV": 3.603, "highest_filled_state_shares": {"Si": 0.03, "O": 0.96, "Hf": 0.0, "Al": 0.01, "Ti": 0.0}, "lowest_empty_state_shares": {"Si": 0.01, "O": 0.23, "Hf": 0.05, "Al": 0.0, "Ti": 0.72}, "threshold_shift_V": 1.436, "largest_force_left_eV_per_angstrom": 0.073, "dopants": {"Al": {"effective_coordination_number": 4.11, "oxygen_bond_angstrom": 1.774, "share_of_its_oxygens_on_Si": 0.58, "share_of_its_oxygens_on_Hf": 0.46}, "Ti": {"effective_coordination_number": 4.12, "oxygen_bond_angstrom": 1.865, "share_of_its_oxygens_on_Si": 0.5, "share_of_its_oxygens_on_Hf": 0.5}}, "Si_O_Si_bridges": 40, "oxygens_on_one_Si": 16, "O_O_bonds": 0}, "structure_from_the_learned_potentials": {"cell_angstrom": [10.5, 10.5, 29.0], "elements": "Si O O Si Si O O O O Si O O O Si O Si O Si O O O O Si O Si Si Si Si O O Si O O O Si Si Si Si O O O O Si O O O Si O O O O O O O O Si O O O O O O O O O Si O Si O Si O Si O O O Hf O O Hf O Hf Hf Hf O O Hf Hf O Hf O O O Hf O Hf O O O O O Hf Hf O O Hf O Hf O O O O O O Hf Hf O O Hf O O O O O Hf O Hf O O O Hf O Hf O O O Hf Hf O O Hf O O O O Al Al O Al O O Ti Ti O Al Al O O O O O Al O O O O", "tags": "011110101110101011011100011100110011010010000101001111111101111000100001212211212121211222211211112122212211112111122122121122222212211212112121111111111111111111111", "positions_angstrom": [[6.169, 8.598, 8.736], [0.477, 0.39, 11.69], [9.776, 3.07, 10.11], [9.779, 10.093, 11.036], [6.646, 1.036, 15.947], [3.147, 6.063, 6.977], [2.651, 4.894, 11.029], [7.966, 6.501, 6.233], [5.929, 6.241, 11.898], [8.132, 8.18, 12.487], [10.378, 5.711, 14.838], [3.481, 0.656, 8.396], [3.824, 2.602, 11.997], [1.668, 5.991, 7.667], [6.524, 8.65, 12.528], [1.436, 3.488, 6.367], [5.458, 8.104, 10.087], [1.81, 0.211, 12.555], [7.749, 8.847, 8.927], [1.941, 4.143, 13.867], [5.246, 1.042, 10.43], [1.545, 7.098, 11.829], [9.06, 3.06, 6.713], [9.16, 4.525, 7.358], [2.323, 1.757, 8.584], [9.416, 4.285, 11.117], [6.322, 4.688, 11.634], [1.518, 6.02, 10.664], [2.502, 4.258, 5.354], [5.231, 5.897, 5.576], [8.872, 7.9, 9.63], [7.819, 4.581, 10.971], [0.892, 1.212, 9.106], [1.892, 6.64, 9.146], [5.416, 7.718, 11.637], [9.515, 4.325, 14.292], [6.396, 6.218, 6.72], [4.357, 1.034, 11.791], [6.425, 4.864, 7.658], [9.197, 1.808, 7.746], [8.365, 7.431, 13.873], [5.918, 7.503, 7.576], [6.14, 3.351, 7.081], [2.119, 2.193, 7.032], [5.834, 2.175, 8.15], [3.031, 2.905, 9.486], [3.899, 4.96, 6.004], [4.09, 8.144, 12.336], [10.445, 3.09, 5.773], [4.702, 3.563, 6.332], [2.154, 2.144, 15.829], [1.824, 9.407, 13.462], [10.497, 5.41, 10.663], [9.656, 4.019, 12.718], [8.065, 4.841, 14.8], [3.668, 3.672, 10.766], [5.196, 4.188, 10.547], [9.005, 0.636, 10.075], [7.493, 2.953, 6.198], [4.152, 2.85, 14.754], [8.302, 7.357, 11.084], [10.134, 8.824, 10.06], [5.12, 8.228, 15.004], [9.209, 6.753, 8.564], [0.376, 6.528, 6.746], [5.028, 0.92, 8.815], [8.907, 9.569, 12.296], [9.854, 1.72, 9.229], [5.696, 10.062, 8.315], [9.309, 6.097, 7.116], [1.32, 4.409, 7.727], [2.608, 2.753, 14.239], [7.392, 10.119, 21.828], [7.29, 8.796, 18.011], [2.139, 2.383, 23.593], [5.643, 3.755, 22.118], [5.96, 6.133, 19.366], [5.494, 5.19, 16.016], [3.894, 6.338, 23.221], [3.9, 5.647, 18.225], [2.142, 3.753, 22.12], [5.503, 9.915, 18.155], [9.142, 9.005, 22.121], [9.715, 0.618, 16.315], [5.645, 5.193, 23.644], [7.462, 2.057, 19.453], [1.982, 4.891, 18.251], [7.391, 7.593, 21.637], [0.394, 6.34, 23.221], [0.39, 7.592, 21.636], [9.142, 7.634, 23.594], [5.553, 8.69, 19.956], [4.201, 6.835, 15.99], [5.644, 10.443, 23.644], [5.598, 4.521, 18.157], [5.045, 0.678, 16.395], [9.042, 6.211, 19.783], [9.173, 3.445, 20.002], [2.139, 7.633, 23.596], [4.285, 8.134, 17.667], [2.142, 9.004, 22.122], [7.394, 6.34, 23.22], [3.887, 7.592, 21.637], [7.258, 0.737, 17.486], [0.392, 1.09, 23.218], [0.392, 10.117, 21.83], [0.388, 7.505, 19.514], [9.173, 0.955, 19.248], [3.59, 0.17, 18.422], [2.998, 0.215, 11.445], [0.388, 2.341, 21.634], [2.731, 6.918, 14.457], [2.17, 3.453, 19.812], [0.414, 2.122, 19.566], [7.449, 7.492, 19.532], [9.142, 10.443, 23.644], [3.886, 2.341, 21.635], [9.14, 4.838, 18.346], [0.394, 4.869, 21.831], [2.143, 10.442, 23.645], [5.536, 3.43, 19.937], [5.64, 2.384, 23.59], [0.227, 3.455, 17.866], [3.95, 7.262, 19.521], [2.145, 5.192, 23.646], [3.893, 1.09, 23.219], [9.14, 2.384, 23.59], [3.893, 4.868, 21.831], [5.64, 7.634, 23.592], [9.143, 3.755, 22.118], [0.318, 6.045, 18.017], [7.393, 1.091, 23.217], [3.892, 10.117, 21.831], [9.134, 8.743, 19.932], [4.108, 2.971, 17.803], [5.642, 9.005, 22.12], [3.828, 1.889, 19.606], [7.388, 2.344, 21.634], [5.731, 0.908, 19.566], [9.123, 9.836, 17.735], [9.144, 5.193, 23.644], [0.533, 9.13, 18.269], [7.393, 4.87, 21.828], [2.092, 6.269, 19.748], [5.741, 9.554, 13.975], [1.928, 10.175, 18.873], [6.998, 10.364, 14.924], [1.671, 5.555, 14.804], [6.201, 3.986, 13.059], [7.446, 3.577, 18.109], [0.334, 1.98, 16.433], [8.851, 6.822, 15.572], [2.428, 5.38, 16.353], [6.404, 4.087, 14.776], [2.524, 7.91, 12.988], [8.092, 6.106, 17.187], [2.022, 0.924, 20.201], [5.013, 0.391, 13.096], [1.132, 1.101, 17.961], [2.294, 8.716, 19.943], [3.913, 2.045, 16.303], [9.353, 8.292, 16.334], [10.08, 3.116, 15.19], [6.718, 2.569, 15.584], [1.929, 1.544, 13.445]]}, "structure_after_r2SCAN": {"cell_angstrom": [10.5, 10.5, 29.0], "elements": "Si O O Si Si O O O O Si O O O Si O Si O Si O O O O Si O Si Si Si Si O O Si O O O Si Si Si Si O O O O Si O O O Si O O O O O O O O Si O O O O O O O O O Si O Si O Si O Si O O O Hf O O Hf O Hf Hf Hf O O Hf Hf O Hf O O O Hf O Hf O O O O O Hf Hf O O Hf O Hf O O O O O O Hf Hf O O Hf O O O O O Hf O Hf O O O Hf O Hf O O O Hf Hf O O Hf O O O O Al Al O Al O O Ti Ti O Al Al O O O O O Al O O O O", "tags": "011110101110101011011100011100110011010010000101001111111101111000100001212211212121211222211211112122212211112111122122121122222212211212112121111111111111111111111", "positions_angstrom": [[6.169, 8.598, 8.736], [0.455, 0.402, 11.663], [9.782, 3.082, 10.07], [9.761, 10.1, 11.015], [6.746, 0.996, 15.746], [3.147, 6.063, 6.977], [2.681, 4.942, 11.01], [7.966, 6.501, 6.233], [5.898, 6.218, 11.867], [8.118, 8.176, 12.437], [10.4, 5.687, 14.707], [3.481, 0.656, 8.396], [3.809, 2.638, 11.99], [1.668, 5.991, 7.667], [6.516, 8.644, 12.448], [1.436, 3.488, 6.367], [5.432, 8.08, 10.055], [1.802, 0.243, 12.495], [7.749, 8.847, 8.927], [2.024, 4.192, 13.661], [5.254, 1.074, 10.425], [1.507, 7.108, 11.825], [9.06, 3.06, 6.713], [9.16, 4.525, 7.358], [2.323, 1.757, 8.584], [9.398, 4.321, 11.015], [6.348, 4.696, 11.506], [1.518, 6.038, 10.648], [2.502, 4.258, 5.354], [5.231, 5.897, 5.576], [8.876, 7.904, 9.612], [7.818, 4.647, 10.798], [0.892, 1.212, 9.106], [1.892, 6.64, 9.146], [5.396, 7.699, 11.597], [9.528, 4.31, 14.188], [6.396, 6.218, 6.72], [4.349, 1.053, 11.761], [6.425, 4.864, 7.658], [9.197, 1.808, 7.746], [8.318, 7.385, 13.81], [5.918, 7.503, 7.576], [6.14, 3.351, 7.081], [2.119, 2.193, 7.032], [5.834, 2.175, 8.15], [3.012, 2.911, 9.487], [3.899, 4.96, 6.004], [4.07, 8.152, 12.277], [10.445, 3.09, 5.773], [4.702, 3.563, 6.332], [2.297, 2.205, 15.642], [1.834, 9.458, 13.426], [10.507, 5.428, 10.611], [9.587, 4.043, 12.615], [8.104, 4.801, 14.783], [3.664, 3.704, 10.73], [5.193, 4.18, 10.465], [8.983, 0.649, 10.073], [7.493, 2.953, 6.198], [4.276, 2.917, 14.56], [8.309, 7.342, 11.057], [10.132, 8.837, 10.042], [5.183, 8.194, 14.886], [9.209, 6.753, 8.564], [0.376, 6.528, 6.746], [5.028, 0.92, 8.815], [8.911, 9.555, 12.282], [9.854, 1.72, 9.229], [5.696, 10.062, 8.315], [9.309, 6.097, 7.116], [1.32, 4.409, 7.727], [2.731, 2.815, 14.014], [7.513, 10.022, 21.565], [7.398, 8.773, 17.754], [2.26, 2.286, 23.331], [5.764, 3.658, 21.856], [6.024, 6.063, 19.2], [5.572, 5.162, 15.829], [4.015, 6.241, 22.958], [4.003, 5.586, 17.977], [2.263, 3.656, 21.858], [5.601, 9.84, 17.927], [9.262, 8.908, 21.858], [9.831, 0.569, 16.093], [5.766, 5.096, 23.382], [7.547, 1.99, 19.196], [2.086, 4.801, 18.018], [7.512, 7.496, 21.374], [0.515, 6.243, 22.958], [0.51, 7.495, 21.374], [9.263, 7.537, 23.331], [5.681, 8.61, 19.693], [4.246, 6.785, 15.83], [5.765, 10.346, 23.381], [5.724, 4.488, 17.939], [5.138, 0.644, 16.158], [9.196, 6.115, 19.608], [9.295, 3.367, 19.752], [2.26, 7.536, 23.333], [4.351, 8.082, 17.466], [2.262, 8.907, 21.86], [7.515, 6.242, 22.958], [4.008, 7.495, 21.375], [7.364, 0.722, 17.276], [0.513, 0.993, 22.956], [0.513, 10.02, 21.568], [0.506, 7.42, 19.256], [9.283, 0.885, 19.027], [3.698, 0.104, 18.174], [2.99, 0.249, 11.387], [0.509, 2.244, 21.372], [2.717, 6.973, 14.393], [2.294, 3.366, 19.567], [0.53, 2.026, 19.313], [7.582, 7.373, 19.206], [9.263, 10.346, 23.382], [4.007, 2.244, 21.372], [9.256, 4.76, 18.164], [0.515, 4.772, 21.569], [2.264, 10.345, 23.382], [5.678, 3.344, 19.692], [5.76, 2.287, 23.327], [0.336, 3.374, 17.637], [4.069, 7.175, 19.29], [2.266, 5.094, 23.383], [4.014, 0.993, 22.956], [9.26, 2.287, 23.327], [4.013, 4.771, 21.568], [5.761, 7.537, 23.33], [9.264, 3.658, 21.856], [0.408, 5.963, 17.762], [7.514, 0.994, 22.954], [4.012, 10.02, 21.568], [9.235, 8.651, 19.643], [4.249, 2.925, 17.585], [5.763, 8.908, 21.857], [3.934, 1.804, 19.354], [7.509, 2.247, 21.371], [5.832, 0.827, 19.332], [9.236, 9.796, 17.527], [9.264, 5.096, 23.382], [0.651, 9.068, 18.035], [7.514, 4.773, 21.566], [2.193, 6.185, 19.498], [5.755, 9.548, 13.886], [2.047, 10.092, 18.618], [7.102, 10.305, 14.752], [1.696, 5.56, 14.636], [6.326, 3.941, 12.902], [7.562, 3.53, 17.877], [0.469, 1.922, 16.185], [8.853, 6.778, 15.47], [2.51, 5.278, 16.136], [6.429, 4.044, 14.616], [2.507, 7.958, 12.933], [8.086, 6.152, 17.206], [2.127, 0.832, 19.956], [4.99, 0.401, 13.069], [1.266, 1.036, 17.708], [2.409, 8.636, 19.696], [4.042, 2.044, 16.07], [9.477, 8.206, 16.176], [10.144, 3.082, 15.013], [6.798, 2.528, 15.391], [1.924, 1.59, 13.356]]}, "run_times": ["melt and quench of 2 cells with the learned potential PET-MAD, 64 runs (165 atoms): 2,324 to 6,083 s each on 4 vCPUs (AMD EPYC, Intel Xeon).", "r²SCAN relaxation, 128 runs (165 atoms): 109 to 715 s each on 16 vCPUs (AMD EPYC, Intel Xeon).", "HSE06 single point, 4 runs (165 atoms): 461 to 932 s each on 16 vCPUs (AMD EPYC, Intel Xeon)."]}